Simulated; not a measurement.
{"series": "The ions of MoOₙ(acac), in the gas", "what_changes": "the number of O ligands, n", "about": "These values are gathered from the members' own records, and the series may have further members that aren't given here. A pair of members is compared in the methods that have both. The methods disagree on it if two put it in opposite orders, each by more than any stated margin, and it's otherwise too close to tell if one is within that margin. Signs are counted likewise. A percentage is null where the mean size is within the margin. Agreement between methods doesn't show that they're right.", "quantities": [{"quantity": "the vertical ionisation energy, in eV", "methods_and_checks": ["Single points in PySCF, in a triple-zeta basis with diffuse functions (quadruple zeta for CCSD(T)), on ωB97X-D3(BJ) structures, with a shared spin–orbit shift and, unless the value is vertical, zero-point energy. A member may never have been made. The check that follows covers only the members that are marked as within it. On 24 measured vertical ionisation energies of transition metals' compounds (d⁰ and d¹⁰ halides and oxides, metallocenes and two carbonyls), ωB97M-V is off by a mean of 0.22 eV (2.3%), which passes the limit of 5% that was set beforehand, as do its trends."], "members": [{"member": "Mo(acac)", "note": "The methods disagree on the spin of Mo(acac): the quartet is lower in PBE0-D3(BJ) and r²SCAN-D4, by up to 0.12 eV. The relaxed Mo(acac) is taken as the sextet in every method.", "ωB97M-V": 5.7, "PBE0-D3(BJ)": 5.75, "r²SCAN-D4": 5.81, "B2GP-PLYP-D3(BJ)": 5.68, "CCSD(T)": 5.83}, {"member": "MoO(acac)", "note": "The quartet of MoO(acac) lies too close to its doublet to be sure of its spin.", "ωB97M-V": 6.55, "PBE0-D3(BJ)": 6.54, "r²SCAN-D4": 6.57, "B2GP-PLYP-D3(BJ)": 6.5}, {"member": "MoO2(acac)", "ωB97M-V": 7.79, "PBE0-D3(BJ)": 7.66, "r²SCAN-D4": 7.36, "B2GP-PLYP-D3(BJ)": 7.26}], "agreement": {"margin": 0.05, "all methods": {"on_each_member's_sign": {"agree": 3, "disagree": 0}, "on_each_pair's_order": {"agree": 3, "disagree": 0}}, "PBE0-D3(BJ) against ωB97M-V": {"on_each_member's_sign": {"agree": 3, "disagree": 0}, "on_each_pair's_order": {"agree": 3, "disagree": 0}, "mean_difference": -0.03, "mean_absolute_difference_as_percent_of_the_mean_size": 0.9, "mean_absolute_difference_in_changes_between_members_as_percent_of_their_mean_size": 8.6}, "r²SCAN-D4 against ωB97M-V": {"on_each_member's_sign": {"agree": 3, "disagree": 0}, "on_each_pair's_order": {"agree": 3, "disagree": 0}, "mean_difference": -0.1, "mean_absolute_difference_as_percent_of_the_mean_size": 2.8, "mean_absolute_difference_in_changes_between_members_as_percent_of_their_mean_size": 25.8}, "B2GP-PLYP-D3(BJ) against ωB97M-V": {"on_each_member's_sign": {"agree": 3, "disagree": 0}, "on_each_pair's_order": {"agree": 3, "disagree": 0}, "mean_difference": -0.2, "mean_absolute_difference_as_percent_of_the_mean_size": 3.0, "mean_absolute_difference_in_changes_between_members_as_percent_of_their_mean_size": 24.4}}}, {"quantity": "the adiabatic ionisation energy, in eV", "methods_and_checks": ["Single points in PySCF, in a triple-zeta basis with diffuse functions (quadruple zeta for CCSD(T)), on ωB97X-D3(BJ) structures, with a shared spin–orbit shift and, unless the value is vertical, zero-point energy. A member may never have been made. Each ion has the lowest form that any start reached. Other isomers weren't searched for, and may lie lower. The check that follows covers only the members that are marked as within it. On 23 measured adiabatic ionisation energies of transition metals' compounds (small oxides, carbonyls, Cp compounds and three monofluorides), ωB97M-V is off by a mean of 0.22 eV (2.9%), which passes the limit of 5% that was set beforehand, as do its trends."], "members": [{"member": "Mo(acac)", "note": "The methods disagree on the spin of Mo(acac): the quartet is lower in PBE0-D3(BJ) and r²SCAN-D4, by up to 0.12 eV. The relaxed Mo(acac) is taken as the sextet in every method.", "ωB97M-V": 5.31, "PBE0-D3(BJ)": 5.3, "r²SCAN-D4": 5.36, "B2GP-PLYP-D3(BJ)": 5.24, "CCSD(T)": 5.42}, {"member": "MoO(acac)", "note": "The quartet of MoO(acac) lies too close to its doublet to be sure of its spin.", "ωB97M-V": 6.46, "PBE0-D3(BJ)": 6.46, "r²SCAN-D4": 6.5, "B2GP-PLYP-D3(BJ)": 6.46}, {"member": "MoO2(acac)", "ωB97M-V": 7.26, "PBE0-D3(BJ)": 7.12, "r²SCAN-D4": 6.92, "B2GP-PLYP-D3(BJ)": 6.9}], "agreement": {"margin": 0.05, "all methods": {"on_each_member's_sign": {"agree": 3, "disagree": 0}, "on_each_pair's_order": {"agree": 3, "disagree": 0}}, "PBE0-D3(BJ) against ωB97M-V": {"on_each_member's_sign": {"agree": 3, "disagree": 0}, "on_each_pair's_order": {"agree": 3, "disagree": 0}, "mean_difference": -0.05, "mean_absolute_difference_as_percent_of_the_mean_size": 0.8, "mean_absolute_difference_in_changes_between_members_as_percent_of_their_mean_size": 7.2}, "r²SCAN-D4 against ωB97M-V": {"on_each_member's_sign": {"agree": 3, "disagree": 0}, "on_each_pair's_order": {"agree": 3, "disagree": 0}, "mean_difference": -0.0833, "mean_absolute_difference_as_percent_of_the_mean_size": 2.3, "mean_absolute_difference_in_changes_between_members_as_percent_of_their_mean_size": 20.0}, "B2GP-PLYP-D3(BJ) against ωB97M-V": {"on_each_member's_sign": {"agree": 3, "disagree": 0}, "on_each_pair's_order": {"agree": 3, "disagree": 0}, "mean_difference": -0.143, "mean_absolute_difference_as_percent_of_the_mean_size": 2.3, "mean_absolute_difference_in_changes_between_members_as_percent_of_their_mean_size": 18.5}}}, {"quantity": "the adiabatic electron affinity, in eV", "methods_and_checks": ["Single points in PySCF, in a triple-zeta basis with diffuse functions (quadruple zeta for CCSD(T)), on ωB97X-D3(BJ) structures, with a shared spin–orbit shift and, unless the value is vertical, zero-point energy. A member may never have been made. Each ion has the lowest form that any start reached. Other isomers weren't searched for, and may lie lower. The check that follows covers only the members that are marked as within it. On 36 measured adiabatic electron affinities of transition metals' compounds (mostly oxides and carbonyls, with only two halides), ωB97M-V is off by a mean of 0.20 eV (9.8%), which passes the limit of 12% that was set beforehand, as do its trends."], "members": [{"member": "Mo(acac)", "note": "The methods disagree on the spin of Mo(acac): the quartet is lower in PBE0-D3(BJ) and r²SCAN-D4, by up to 0.12 eV. The relaxed Mo(acac) is taken as the sextet in every method. The methods disagree on the spin of Mo(acac)⁻: the septet is lower in ωB97M-V, by up to 0.02 eV. The relaxed Mo(acac)⁻ is taken as the quintet in every method. Its own record has more doubts.", "ωB97M-V": 0.71, "PBE0-D3(BJ)": 0.9, "r²SCAN-D4": 0.95, "B2GP-PLYP-D3(BJ)": 0.73, "CCSD(T)": 0.88}, {"member": "MoO(acac)", "note": "The quartet of MoO(acac) lies too close to its doublet to be sure of its spin. In ωB97M-V, MoO(acac)⁻ is a mixture of spins (⟨S²⟩ is 0.64, against 0.00 for a pure singlet), and no energy is corrected for that.", "ωB97M-V": 0.97, "PBE0-D3(BJ)": 0.98, "r²SCAN-D4": 1.1, "B2GP-PLYP-D3(BJ)": 0.82}, {"member": "MoO2(acac)", "note": "The singlet of MoO2(acac)⁻ lies too close to its triplet to be sure of its spin.", "ωB97M-V": 1.3, "PBE0-D3(BJ)": 1.45, "r²SCAN-D4": 1.52, "B2GP-PLYP-D3(BJ)": 1.22}], "agreement": {"margin": 0.05, "all methods": {"on_each_member's_sign": {"agree": 3, "disagree": 0}, "on_each_pair's_order": {"agree": 3, "disagree": 0}}, "PBE0-D3(BJ) against ωB97M-V": {"on_each_member's_sign": {"agree": 3, "disagree": 0}, "on_each_pair's_order": {"agree": 3, "disagree": 0}, "mean_difference": 0.117, "mean_absolute_difference_as_percent_of_the_mean_size": 11.7, "mean_absolute_difference_in_changes_between_members_as_percent_of_their_mean_size": 30.5}, "r²SCAN-D4 against ωB97M-V": {"on_each_member's_sign": {"agree": 3, "disagree": 0}, "on_each_pair's_order": {"agree": 3, "disagree": 0}, "mean_difference": 0.197, "mean_absolute_difference_as_percent_of_the_mean_size": 19.8, "mean_absolute_difference_in_changes_between_members_as_percent_of_their_mean_size": 18.6}, "B2GP-PLYP-D3(BJ) against ωB97M-V": {"on_each_member's_sign": {"agree": 3, "disagree": 0}, "on_each_pair's_order": {"agree": 3, "disagree": 0}, "mean_difference": -0.07, "mean_absolute_difference_as_percent_of_the_mean_size": 8.4, "mean_absolute_difference_in_changes_between_members_as_percent_of_their_mean_size": 28.8}}}, {"quantity": "the peak of the total cross section for ionisation by electrons, in Å²", "methods_and_checks": ["The binary-encounter-Bethe (BEB) model, on PySCF's Hartree–Fock orbitals with its threshold moved to DFT's ionisation energy, or on G₀W₀'s levels from ωB97X-D3(BJ). Both have core potentials beyond Ne. On 1 measured peak cross section of a transition metal's compound, BEB on Hartree–Fock's levels is off by 0.30 Å² (2.0%), but that is too few to judge."], "members": [{"member": "Mo(acac)", "note": "The methods disagree on the spin of Mo(acac): the quartet is lower in PBE0-D3(BJ) and r²SCAN-D4, by up to 0.12 eV. The relaxed Mo(acac) is taken as the sextet in every method.", "BEB on Hartree–Fock's levels": 18.9, "BEB on G₀W₀'s levels": 22.9}, {"member": "MoO(acac)", "note": "The quartet of MoO(acac) lies too close to its doublet to be sure of its spin.", "BEB on Hartree–Fock's levels": 19.5, "BEB on G₀W₀'s levels": 23.5}, {"member": "MoO2(acac)", "BEB on Hartree–Fock's levels": 19.1, "BEB on G₀W₀'s levels": 22.9}], "agreement": {"BEB on G₀W₀'s levels against BEB on Hartree–Fock's levels": {"on_each_member's_sign": {"agree": 3, "disagree": 0}, "on_each_pair's_order": {"agree": 2, "disagree": 0, "too_close_to_tell": 1}, "mean_difference": 3.93, "mean_absolute_difference_as_percent_of_the_mean_size": 20.5, "mean_absolute_difference_in_changes_between_members_as_percent_of_their_mean_size": 33.3}}}, {"quantity": "the mean static electronic polarisability, in Å³", "methods_and_checks": ["ωB97M-V without its VV10 term, in PySCF, with all electrons in x2c-TZVPPall and diffuse functions. The polarisability is the electronic part alone, from the dipole in small static fields. The check that follows covers only the members that are marked as within it. On 16 measured polarisabilities (of hydrides, halides, three metallocenes and OsO4), ωB97M-V is off by a mean of 0.31 Å³ (3.6%), which passes the limit of 6% that was set beforehand, as do its trends."], "members": [{"member": "Mo(acac)", "note": "The methods disagree on the spin of Mo(acac): the quartet is lower in PBE0-D3(BJ) and r²SCAN-D4, by up to 0.12 eV. The relaxed Mo(acac) is taken as the sextet in every method.", "ωB97M-V": 24.1}, {"member": "MoO(acac)", "note": "The quartet of MoO(acac) lies too close to its doublet to be sure of its spin.", "ωB97M-V": 17.9}, {"member": "MoO2(acac)", "ωB97M-V": 16.8}]}]}